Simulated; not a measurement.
{"series": "on α-cristobalite SiO₂(101) with 4.9 single silanols per nm²: first InMe₃ binds at O–H and loses Me as CH₄; and in this step a molecule puts one oxygen into the grafted atom's bond to Me", "what_changes": "the molecule", "about": "These values are gathered from the members' own records, and the series may have further members that aren't given here. A pair of members is compared in the methods that have both. The methods disagree on it if two put it in opposite orders, each by more than any stated margin, and it's otherwise too close to tell if one is within that margin. Signs are counted likewise. A percentage is null where the mean size is within the margin. Agreement between methods doesn't show that they're right.", "quantities": [{"quantity": "the barrier from the lowest earlier minimum on the surface to the saddle, in eV", "methods_and_checks": [{"for": ["H₂O₂"], "about": "Plane-wave PAW DFT on slabs in VASP 6.6.1, with no zero-point terms. A learned potential proposed the structures, r²SCAN+rVV10 converged them, and any other method is a single point on those. This sort of step hasn't been checked against measurements. Where 17 of our saddles' energies from the gas were set against experiments, mostly for small molecules on silicon and metals, r²SCAN+rVV10 was off by 0.38 eV on average (70% of their mean size), and too low in 16. On the same structures the error was 0.30 eV (55%) in rev-vdW-DF2, 0.28 eV (51%) in RPBE. These checks, and any counts of repeated searches, are from calculations in our DFT code, another code. On our DFT code's structures for 81 cases, VASP's barriers and energies differed from that code's by a mean 0.016 eV in r²SCAN+rVV10 (1.4% of their mean size), by 0.009 eV or less in HSE06-D3(BJ) and RPBE (under 1%), and by 0.031 eV in rev-vdW-DF2 (3%). In the 38 quickest of 64 cases that were repeated whole, r²SCAN+rVV10's values differed by a median 0.013 eV (1%). But three of those searches ended with another path or site, and had values up to fourfold, or 1.5 eV, apart. RPBE has no dispersion term, so can put a state that dispersion binds, as it does a large adsorbed molecule, far too high. The methods' agreement is therefore also counted without it. A value “on a cluster” is a hybrid's on the slab, corrected to the named method on a cluster that is cut from it, and so isn't independent of that hybrid's."}, {"for": ["N₂O"], "about": "Plane-wave PAW DFT on slabs in VASP 6.6.1, with no zero-point terms. A learned potential proposed the structures, r²SCAN+rVV10 converged them, and any other method is a single point on those. This sort of step hasn't been checked against measurements. Where 17 of our saddles' energies from the gas were set against experiments, mostly for small molecules on silicon and metals, r²SCAN+rVV10 was off by 0.38 eV on average (70% of their mean size), and too low in 16. On the same structures the error was 0.30 eV (55%) in rev-vdW-DF2, 0.28 eV (51%) in RPBE. These checks, and any counts of repeated searches, are from calculations in our DFT code, another code. On our DFT code's structures for 81 cases, VASP's barriers and energies differed from that code's by a mean 0.016 eV in r²SCAN+rVV10 (1.4% of their mean size), by 0.009 eV or less in HSE06-D3(BJ) and RPBE (under 1%), and by 0.031 eV in rev-vdW-DF2 (3%). In the 38 quickest of 64 cases that were repeated whole, r²SCAN+rVV10's values differed by a median 0.013 eV (1%). But three of those searches ended with another path or site, and had values up to fourfold, or 1.5 eV, apart. RPBE has no dispersion term, so can put a state that dispersion binds, as it does a large adsorbed molecule, far too high. The methods' agreement is therefore also counted without it."}], "members": [{"member": "H₂O₂", "note": "Its own record lists a doubt. Its largest rise ends at a product far above its lowest.", "r²SCAN+rVV10": 1.01, "CCSD(T) on a cluster": 1.37, "HSE06-D3(BJ)": 1.44, "rev-vdW-DF2": 0.88, "RPBE": 0.93, "ωB97M-V on a cluster": 1.58}, {"member": "N₂O", "r²SCAN+rVV10": 2.02, "HSE06-D3(BJ)": 2.3, "rev-vdW-DF2": 1.89, "RPBE": 2.0}], "agreement": {"margin": 0.03, "all methods but CCSD(T) on a cluster and RPBE and ωB97M-V on a cluster": {"on_each_member's_sign": {"agree": 2, "disagree": 0}, "on_each_pair's_order": {"agree": 1, "disagree": 0}}, "all methods": {"on_each_member's_sign": {"agree": 2, "disagree": 0}, "on_each_pair's_order": {"agree": 1, "disagree": 0}}, "HSE06-D3(BJ) against r²SCAN+rVV10": {"on_each_member's_sign": {"agree": 2, "disagree": 0}, "on_each_pair's_order": {"agree": 1, "disagree": 0}, "mean_difference": 0.355, "mean_absolute_difference_as_percent_of_the_mean_size": 23.4, "mean_absolute_difference_in_changes_between_members_as_percent_of_their_mean_size": 14.9}, "rev-vdW-DF2 against r²SCAN+rVV10": {"on_each_member's_sign": {"agree": 2, "disagree": 0}, "on_each_pair's_order": {"agree": 1, "disagree": 0}, "mean_difference": -0.13, "mean_absolute_difference_as_percent_of_the_mean_size": 8.6, "mean_absolute_difference_in_changes_between_members_as_percent_of_their_mean_size": 0.0}, "RPBE against r²SCAN+rVV10": {"on_each_member's_sign": {"agree": 2, "disagree": 0}, "on_each_pair's_order": {"agree": 1, "disagree": 0}, "mean_difference": -0.05, "mean_absolute_difference_as_percent_of_the_mean_size": 3.3, "mean_absolute_difference_in_changes_between_members_as_percent_of_their_mean_size": 5.9}}}, {"quantity": "the saddle's energy from the gas, in eV", "methods_and_checks": [{"for": ["H₂O₂"], "about": "Plane-wave PAW DFT on slabs in VASP 6.6.1, with no zero-point terms. A learned potential proposed the structures, r²SCAN+rVV10 converged them, and any other method is a single point on those. This sort of step hasn't been checked against measurements. Where 17 of our saddles' energies from the gas were set against experiments, mostly for small molecules on silicon and metals, r²SCAN+rVV10 was off by 0.38 eV on average (70% of their mean size), and too low in 16. On the same structures the error was 0.30 eV (55%) in rev-vdW-DF2, 0.28 eV (51%) in RPBE. These checks, and any counts of repeated searches, are from calculations in our DFT code, another code. On our DFT code's structures for 81 cases, VASP's barriers and energies differed from that code's by a mean 0.016 eV in r²SCAN+rVV10 (1.4% of their mean size), by 0.009 eV or less in HSE06-D3(BJ) and RPBE (under 1%), and by 0.031 eV in rev-vdW-DF2 (3%). In the 38 quickest of 64 cases that were repeated whole, r²SCAN+rVV10's values differed by a median 0.013 eV (1%). But three of those searches ended with another path or site, and had values up to fourfold, or 1.5 eV, apart. RPBE has no dispersion term, so can put a state that dispersion binds, as it does a large adsorbed molecule, far too high. The methods' agreement is therefore also counted without it. A value “on a cluster” is a hybrid's on the slab, corrected to the named method on a cluster that is cut from it, and so isn't independent of that hybrid's."}, {"for": ["N₂O"], "about": "Plane-wave PAW DFT on slabs in VASP 6.6.1, with no zero-point terms. A learned potential proposed the structures, r²SCAN+rVV10 converged them, and any other method is a single point on those. This sort of step hasn't been checked against measurements. Where 17 of our saddles' energies from the gas were set against experiments, mostly for small molecules on silicon and metals, r²SCAN+rVV10 was off by 0.38 eV on average (70% of their mean size), and too low in 16. On the same structures the error was 0.30 eV (55%) in rev-vdW-DF2, 0.28 eV (51%) in RPBE. These checks, and any counts of repeated searches, are from calculations in our DFT code, another code. On our DFT code's structures for 81 cases, VASP's barriers and energies differed from that code's by a mean 0.016 eV in r²SCAN+rVV10 (1.4% of their mean size), by 0.009 eV or less in HSE06-D3(BJ) and RPBE (under 1%), and by 0.031 eV in rev-vdW-DF2 (3%). In the 38 quickest of 64 cases that were repeated whole, r²SCAN+rVV10's values differed by a median 0.013 eV (1%). But three of those searches ended with another path or site, and had values up to fourfold, or 1.5 eV, apart. RPBE has no dispersion term, so can put a state that dispersion binds, as it does a large adsorbed molecule, far too high. The methods' agreement is therefore also counted without it."}], "members": [{"member": "H₂O₂", "note": "Its own record lists a doubt. Its largest rise ends at a product far above its lowest.", "r²SCAN+rVV10": 0.07, "CCSD(T) on a cluster": 0.53, "HSE06-D3(BJ)": 0.62, "rev-vdW-DF2": 0.09, "RPBE": 0.6, "ωB97M-V on a cluster": 0.72}, {"member": "N₂O", "r²SCAN+rVV10": 1.73, "HSE06-D3(BJ)": 2.06, "rev-vdW-DF2": 1.68, "RPBE": 2.15}], "agreement": {"margin": 0.03, "all methods but CCSD(T) on a cluster and RPBE and ωB97M-V on a cluster": {"on_each_member's_sign": {"agree": 2, "disagree": 0}, "on_each_pair's_order": {"agree": 1, "disagree": 0}}, "all methods": {"on_each_member's_sign": {"agree": 2, "disagree": 0}, "on_each_pair's_order": {"agree": 1, "disagree": 0}}, "HSE06-D3(BJ) against r²SCAN+rVV10": {"on_each_member's_sign": {"agree": 2, "disagree": 0}, "on_each_pair's_order": {"agree": 1, "disagree": 0}, "mean_difference": 0.44, "mean_absolute_difference_as_percent_of_the_mean_size": 48.9, "mean_absolute_difference_in_changes_between_members_as_percent_of_their_mean_size": 13.3}, "rev-vdW-DF2 against r²SCAN+rVV10": {"on_each_member's_sign": {"agree": 2, "disagree": 0}, "on_each_pair's_order": {"agree": 1, "disagree": 0}, "mean_difference": -0.015, "mean_absolute_difference_as_percent_of_the_mean_size": 3.9, "mean_absolute_difference_in_changes_between_members_as_percent_of_their_mean_size": 4.2}, "RPBE against r²SCAN+rVV10": {"on_each_member's_sign": {"agree": 2, "disagree": 0}, "on_each_pair's_order": {"agree": 1, "disagree": 0}, "mean_difference": 0.475, "mean_absolute_difference_as_percent_of_the_mean_size": 52.8, "mean_absolute_difference_in_changes_between_members_as_percent_of_their_mean_size": 6.6}}}, {"quantity": "the adsorption energy, in eV", "methods_and_checks": [{"for": ["H₂O₂"], "about": "Plane-wave PAW DFT on slabs in VASP 6.6.1, with no zero-point terms. A learned potential proposed the structures, r²SCAN+rVV10 converged them, and any other method is a single point on those. This sort of step hasn't been checked against measurements. Where 17 of our saddles' energies from the gas were set against experiments, mostly for small molecules on silicon and metals, r²SCAN+rVV10 was off by 0.38 eV on average (70% of their mean size), and too low in 16. On the same structures the error was 0.30 eV (55%) in rev-vdW-DF2, 0.28 eV (51%) in RPBE. These checks, and any counts of repeated searches, are from calculations in our DFT code, another code. On our DFT code's structures for 81 cases, VASP's barriers and energies differed from that code's by a mean 0.016 eV in r²SCAN+rVV10 (1.4% of their mean size), by 0.009 eV or less in HSE06-D3(BJ) and RPBE (under 1%), and by 0.031 eV in rev-vdW-DF2 (3%). In the 38 quickest of 64 cases that were repeated whole, r²SCAN+rVV10's values differed by a median 0.013 eV (1%). But three of those searches ended with another path or site, and had values up to fourfold, or 1.5 eV, apart. RPBE has no dispersion term, so can put a state that dispersion binds, as it does a large adsorbed molecule, far too high. The methods' agreement is therefore also counted without it. A value “on a cluster” is a hybrid's on the slab, corrected to the named method on a cluster that is cut from it, and so isn't independent of that hybrid's."}, {"for": ["N₂O"], "about": "Plane-wave PAW DFT on slabs in VASP 6.6.1, with no zero-point terms. A learned potential proposed the structures, r²SCAN+rVV10 converged them, and any other method is a single point on those. This sort of step hasn't been checked against measurements. Where 17 of our saddles' energies from the gas were set against experiments, mostly for small molecules on silicon and metals, r²SCAN+rVV10 was off by 0.38 eV on average (70% of their mean size), and too low in 16. On the same structures the error was 0.30 eV (55%) in rev-vdW-DF2, 0.28 eV (51%) in RPBE. These checks, and any counts of repeated searches, are from calculations in our DFT code, another code. On our DFT code's structures for 81 cases, VASP's barriers and energies differed from that code's by a mean 0.016 eV in r²SCAN+rVV10 (1.4% of their mean size), by 0.009 eV or less in HSE06-D3(BJ) and RPBE (under 1%), and by 0.031 eV in rev-vdW-DF2 (3%). In the 38 quickest of 64 cases that were repeated whole, r²SCAN+rVV10's values differed by a median 0.013 eV (1%). But three of those searches ended with another path or site, and had values up to fourfold, or 1.5 eV, apart. RPBE has no dispersion term, so can put a state that dispersion binds, as it does a large adsorbed molecule, far too high. The methods' agreement is therefore also counted without it."}], "members": [{"member": "H₂O₂", "note": "Its own record lists a doubt. Its largest rise ends at a product far above its lowest.", "r²SCAN+rVV10": -0.94, "CCSD(T) on a cluster": -0.84, "HSE06-D3(BJ)": -0.82, "rev-vdW-DF2": -0.8, "RPBE": -0.33, "ωB97M-V on a cluster": -0.86}, {"member": "N₂O", "r²SCAN+rVV10": -0.29, "HSE06-D3(BJ)": -0.24, "rev-vdW-DF2": -0.21, "RPBE": 0.15}], "agreement": {"margin": 0.03, "all methods but CCSD(T) on a cluster and RPBE and ωB97M-V on a cluster": {"on_each_member's_sign": {"agree": 2, "disagree": 0}, "on_each_pair's_order": {"agree": 1, "disagree": 0}}, "all methods": {"on_each_member's_sign": {"agree": 1, "disagree": 1}, "on_each_pair's_order": {"agree": 1, "disagree": 0}}, "HSE06-D3(BJ) against r²SCAN+rVV10": {"on_each_member's_sign": {"agree": 2, "disagree": 0}, "on_each_pair's_order": {"agree": 1, "disagree": 0}, "mean_difference": 0.085, "mean_absolute_difference_as_percent_of_the_mean_size": 13.8, "mean_absolute_difference_in_changes_between_members_as_percent_of_their_mean_size": 10.8}, "rev-vdW-DF2 against r²SCAN+rVV10": {"on_each_member's_sign": {"agree": 2, "disagree": 0}, "on_each_pair's_order": {"agree": 1, "disagree": 0}, "mean_difference": 0.11, "mean_absolute_difference_as_percent_of_the_mean_size": 17.9, "mean_absolute_difference_in_changes_between_members_as_percent_of_their_mean_size": 9.2}, "RPBE against r²SCAN+rVV10": {"on_each_member's_sign": {"agree": 1, "disagree": 1}, "on_each_pair's_order": {"agree": 1, "disagree": 0}, "mean_difference": 0.525, "mean_absolute_difference_as_percent_of_the_mean_size": 85.4, "mean_absolute_difference_in_changes_between_members_as_percent_of_their_mean_size": 26.2}}}, {"quantity": "the reaction energy, in eV", "methods_and_checks": [{"for": ["H₂O₂"], "about": "Plane-wave PAW DFT on slabs in VASP 6.6.1, with no zero-point terms. A learned potential proposed the structures, r²SCAN+rVV10 converged them, and any other method is a single point on those. This sort of step hasn't been checked against measurements. Where 17 of our saddles' energies from the gas were set against experiments, mostly for small molecules on silicon and metals, r²SCAN+rVV10 was off by 0.38 eV on average (70% of their mean size), and too low in 16. On the same structures the error was 0.30 eV (55%) in rev-vdW-DF2, 0.28 eV (51%) in RPBE. These checks, and any counts of repeated searches, are from calculations in our DFT code, another code. On our DFT code's structures for 81 cases, VASP's barriers and energies differed from that code's by a mean 0.016 eV in r²SCAN+rVV10 (1.4% of their mean size), by 0.009 eV or less in HSE06-D3(BJ) and RPBE (under 1%), and by 0.031 eV in rev-vdW-DF2 (3%). In the 38 quickest of 64 cases that were repeated whole, r²SCAN+rVV10's values differed by a median 0.013 eV (1%). But three of those searches ended with another path or site, and had values up to fourfold, or 1.5 eV, apart. RPBE has no dispersion term, so can put a state that dispersion binds, as it does a large adsorbed molecule, far too high. The methods' agreement is therefore also counted without it. A value “on a cluster” is a hybrid's on the slab, corrected to the named method on a cluster that is cut from it, and so isn't independent of that hybrid's."}, {"for": ["N₂O"], "about": "Plane-wave PAW DFT on slabs in VASP 6.6.1, with no zero-point terms. A learned potential proposed the structures, r²SCAN+rVV10 converged them, and any other method is a single point on those. This sort of step hasn't been checked against measurements. Where 17 of our saddles' energies from the gas were set against experiments, mostly for small molecules on silicon and metals, r²SCAN+rVV10 was off by 0.38 eV on average (70% of their mean size), and too low in 16. On the same structures the error was 0.30 eV (55%) in rev-vdW-DF2, 0.28 eV (51%) in RPBE. These checks, and any counts of repeated searches, are from calculations in our DFT code, another code. On our DFT code's structures for 81 cases, VASP's barriers and energies differed from that code's by a mean 0.016 eV in r²SCAN+rVV10 (1.4% of their mean size), by 0.009 eV or less in HSE06-D3(BJ) and RPBE (under 1%), and by 0.031 eV in rev-vdW-DF2 (3%). In the 38 quickest of 64 cases that were repeated whole, r²SCAN+rVV10's values differed by a median 0.013 eV (1%). But three of those searches ended with another path or site, and had values up to fourfold, or 1.5 eV, apart. RPBE has no dispersion term, so can put a state that dispersion binds, as it does a large adsorbed molecule, far too high. The methods' agreement is therefore also counted without it."}], "members": [{"member": "H₂O₂", "note": "Its own record lists a doubt. Its largest rise ends at a product far above its lowest.", "r²SCAN+rVV10": -3.35, "HSE06-D3(BJ)": -3.33, "rev-vdW-DF2": -3.19, "RPBE": -3.05}, {"member": "N₂O", "r²SCAN+rVV10": -2.61, "HSE06-D3(BJ)": -2.71, "rev-vdW-DF2": -2.45, "RPBE": -2.3}], "agreement": {"margin": 0.03, "all methods but RPBE": {"on_each_member's_sign": {"agree": 2, "disagree": 0}, "on_each_pair's_order": {"agree": 1, "disagree": 0}}, "all methods": {"on_each_member's_sign": {"agree": 2, "disagree": 0}, "on_each_pair's_order": {"agree": 1, "disagree": 0}}, "HSE06-D3(BJ) against r²SCAN+rVV10": {"on_each_member's_sign": {"agree": 2, "disagree": 0}, "on_each_pair's_order": {"agree": 1, "disagree": 0}, "mean_difference": -0.04, "mean_absolute_difference_as_percent_of_the_mean_size": 2.0, "mean_absolute_difference_in_changes_between_members_as_percent_of_their_mean_size": 16.2}, "rev-vdW-DF2 against r²SCAN+rVV10": {"on_each_member's_sign": {"agree": 2, "disagree": 0}, "on_each_pair's_order": {"agree": 1, "disagree": 0}, "mean_difference": 0.16, "mean_absolute_difference_as_percent_of_the_mean_size": 5.4, "mean_absolute_difference_in_changes_between_members_as_percent_of_their_mean_size": 0.0}, "RPBE against r²SCAN+rVV10": {"on_each_member's_sign": {"agree": 2, "disagree": 0}, "on_each_pair's_order": {"agree": 1, "disagree": 0}, "mean_difference": 0.305, "mean_absolute_difference_as_percent_of_the_mean_size": 10.2, "mean_absolute_difference_in_changes_between_members_as_percent_of_their_mean_size": 1.4}}}]}